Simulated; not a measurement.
{"formula": "Ca6As2PBr3", "space_group": "C2/m", "property": "band gap", "method": {"name": "HSE06, without phonons or spin–orbit coupling, but for the values that name the coupling", "program": "dft", "known_error": "In our tests on 150 semiconductors to which it gave 1 to 4 eV, HSE06 missed the measured gap by 0.3 eV on average, and was up to about 1 eV too narrow in ionic ones."}, "notes": ["In our tests on 16 gaps under 4 eV, HSE06 with the coupling was 0.2 eV narrower than measured on average, and it can be 1 eV narrower in an ionic crystal.", "Coordinates of k are in the reciprocal axes of the conventional cell."], "values": {"band_gap_eV": 2.18, "gap_type": "indirect", "valence_top_at": "Γ", "conduction_bottom_at": "zone-boundary point k = (0.5, 0.5, −0.5)", "least_direct_gap_eV": 2.39, "least_direct_gap_at": "Γ", "band_gap_with_spin_orbit_eV": 2.12}, "structure": {"cell": {"a": 7.383, "b": 12.788, "c": 7.391, "beta": 109.43}, "sites": [["Ca", "4i", 0.259, 0, 0.7918], ["Ca", "8j", 0.2336, 0.1641, 0.2085], ["As", "4g", 0, 0.3332, 0], ["P", "2a", 0, 0, 0], ["Br", "2d", 0, 0.5, 0.5], ["Br", "4h", 0, 0.1657, 0.5]], "relaxed_in": "r²SCAN+rVV10", "starting_structure": "a calculated one from the Alexandria database"}, "ground_state": {"method": "r²SCAN+rVV10", "program": "dft", "energy_above_hull_meV_per_atom": 7, "band_gap_eV": 1.74, "magnetic_order": "none"}, "notes_on_the_results": {"notes": ["The gap with spin–orbit coupling is HSE06's, less the 0.06 eV that the coupling takes from the gap in r²SCAN on this structure."]}, "run_times": {"this_property": ["HSE06 single point with band energies (12 atoms, 3×3×3 k-mesh, bands at 7 k-points): 38 s on 16 vCPUs (Intel Xeon).", "r²SCAN single point, 2 runs (12 atoms): 10 s (3×3×3 k-mesh) and 32 s (5×5×5 k-mesh) on 4 vCPUs (Intel Xeon).", "r²SCAN single point with band energies (12 atoms, 3×3×3 k-mesh, bands at 77 k-points): 6 s on 16 vCPUs (AMD EPYC).", "r²SCAN single point with band energies, 2 runs (12 atoms, 3×3×3 k-mesh): 12 s (bands at 18 k-points) and 13 s (bands at 17 k-points) on 4 vCPUs (Intel Xeon).", "r²SCAN+SOC single point with band energies (12 atoms, 3×3×3 k-mesh, with a search for the band edges over many further k-points): 28 s on 16 vCPUs (Intel Xeon).", "Together these used 24 vCPU-minutes.", "Of these, the runs added for a study of the band edges with spin–orbit coupling (methods run: r²SCAN, r²SCAN+SOC) used 14 vCPU-minutes.", "A calculation may also rest on runs that weren't added for it."]}}